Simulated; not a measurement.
{"formula": "BiNi2FeO6", "space_group": "R3", "property": "Bader charges", "method": {"name": "r²SCAN+U (U = 2.4 eV on Ni and 2.5 eV on Fe), with Bader's analysis of the density", "program": "our DFT code", "known_error": "In our tests on over 100 crystals, our DFT code's and VASP's mean charges of an element differed by 0.01 e in the median, and by about 0.3 e at most, in perchlorates, where our DFT code's match a calculation with all the electrons."}, "notes": ["A Bader charge is not an oxidation state: in a salt it's usually smaller, and in an alloy it also counts how the atoms share the space.", "Our own script averages the atoms' charges, and gives any maximum of the density on a bond between two like atoms of a non-metal or metalloid to those atoms.", "The values leave out spin–orbit coupling.", "The remaining notes are on the crystal's structure and ground state.", "A non-collinear magnetic order, of which none was calculated, may be lower.", "In our tests on oxides, the gap in r²SCAN with a U missed measured ones by 0.5 eV on average, and was about as often too wide as too narrow.", "r²SCAN+U can choose the wrong magnetic order, or give one to a crystal that really has none."], "structure": {"cell": {"a": 5.206, "c": 14.03}, "sites": [["Bi", "3a", 0, 0, 0], ["Ni", "3a", 0, 0, 0.2051], ["Ni", "3a", 0, 0, 0.7048], ["Fe", "3a", 0, 0, 0.4975], ["O", "9b", 0.0031, 0.693, 0.1052], ["O", "9b", 0.043, 0.367, 0.2698]], "relaxed_in": "r²SCAN+U (U = 2.4 eV on Ni and 2.5 eV on Fe)", "starting_structure": "a calculated one from the Alexandria database"}, "values": {"mean_charges_e": {"Bi": 2.54, "Ni": 1.33, "Fe": 1.94, "O": -1.19}, "mean_basin_volumes_Å3": {"Bi": 12.8, "Ni": 8.8, "Fe": 8.0, "O": 11.9}}, "ground_state": {"method": "r²SCAN+U", "program": "our DFT code", "energy_above_hull_meV_per_atom": 26, "magnetic_order": "ferrimagnetic"}, "run_times": {"this_property": ["Our DFT code, r²SCAN+U single point with Bader charges (10 atoms, 392 k-points, spin-polarised): 23 s on 16 vCPUs (AMD EPYC)."]}}